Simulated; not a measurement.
{"formula": "C14H16O8S", "space_group": "P2_1", "property": "spin–orbit splittings at the band edges", "method": {"name": "r²SCAN with spin–orbit coupling", "program": "dft", "known_error": "In our tests on 11 semiconductors with no atom heavier than tellurium, r²SCAN's split-off energies were typically 5% under the measured ones (in Carrier and Wei, arXiv:cond-mat/0403409), while its gaps are usually too narrow, and its spin splittings have had only one test against measurement (Sakano et al., arXiv:1205.3005)."}, "notes": ["The bands, and so the gap, were made self-consistent with spin–orbit coupling, with no atom moved.", "Coordinates of k are in the reciprocal axes of the conventional cell.", "The remaining notes are on the crystal's structure and ground state.", "In a crystal of molecules, the gap in r²SCAN+rVV10 was typically 35 to 45% narrower than by G₀W₀ in our tests."], "values": {"r²SCAN_gap_without_the_coupling_eV": 4.2, "r²SCAN_gap_with_the_coupling_eV": 4.2, "valence_top_at": "zone-boundary point k = (0.5, 0, −0.5)", "conduction_bottom_at": "zone-boundary point k = (0.5, 0, 0)", "valence_spin_splitting_meV": 0, "valence_spin_splitting_coefficient_α_eV_Å": "under 0.05", "conduction_spin_splitting_meV": 0, "conduction_spin_splitting_coefficient_α_eV_Å": "under 0.05"}, "structure": {"cell": {"a": 5.319, "b": 10.854, "c": 12.792, "beta": 101.14}, "sites": [["C", "2a", 0.0312, 0, 0.1579], ["C", "2a", 0.0396, 0.1592, 0.0162], ["C", "2a", 0.1307, 0.8898, 0.6549], ["C", "2a", 0.1183, 0.8921, 0.2108], ["C", "2a", 0.1371, 0.384, 0.4113], ["C", "2a", 0.1415, 0.0448, 0.0748], ["C", "2a", 0.1704, 0.264, 0.4777], ["C", "2a", 0.2698, 0.156, 0.4237], ["C", "2a", 0.2774, 0.4429, 0.5861], ["C", "2a", 0.32, 0.8292, 0.1803], ["C", "2a", 0.3447, 0.9798, 0.0461], ["C", "2a", 0.3564, 0.3094, 0.5774], ["C", "2a", 0.399, 0.8021, 0.8038], ["C", "2a", 0.4354, 0.8724, 0.0987], ["H", "2a", 0.0285, 0.8556, 0.2733], ["H", "2a", 0.0685, 0.6614, 0.4615], ["H", "2a", 0.1278, 0.5484, 0.819], ["H", "2a", 0.0873, 0.2415, 0.0657], ["H", "2a", 0.1148, 0.1702, 0.9433], ["H", "2a", 0.169, 0.6556, 0.0056], ["H", "2a", 0.1361, 0.1318, 0.3509], ["H", "2a", 0.2838, 0.3941, 0.363], ["H", "2a", 0.2916, 0.0769, 0.4776], ["H", "2a", 0.3713, 0.763, 0.8789], ["H", "2a", 0.4292, 0.0134, 0.9809], ["H", "2a", 0.4072, 0.322, 0.9235], ["H", "2a", 0.4567, 0.1777, 0.4054], ["H", "2a", 0.4998, 0.8898, 0.8163], ["H", "2a", 0.5016, 0.737, 0.7624], ["H", "2a", 0.4448, 0.8053, 0.4344], ["O", "2a", 0.0709, 0.7418, 0.4946], ["O", "2a", 0.1443, 0.8207, 0.742], ["O", "2a", 0.1661, 0.483, 0.488], ["O", "2a", 0.2484, 0.6449, 0.3022], ["O", "2a", 0.3072, 0.9442, 0.6296], ["O", "2a", 0.3035, 0.5072, 0.6636], ["O", "2a", 0.3202, 0.2401, 0.6679], ["O", "2a", 0.4507, 0.1181, 0.8234], ["S", "2a", 0.4356, 0.6938, 0.2466]], "relaxed_in": "r²SCAN+rVV10", "starting_structure": "a measured one from the Crystallography Open Database"}, "ground_state": {"method": "r²SCAN+rVV10", "program": "dft", "energy_above_hull_meV_per_atom": 237, "magnetic_order": "none"}, "notes_on_the_results": {"notes": ["Without the coupling, neither edge is a threefold level that lies clear of the other bands, so no split-off energy is given.", "Spins at the valence edge: the band's two branches lie within 1 meV of each other. Near the zone-boundary point k = (0.5, 0, −0.5) they have no splitting that is linear in k, or one with a coefficient under 0.05 eV Å.", "Spins at the conduction edge: the band's two branches lie within 1 meV of each other. Near the zone-boundary point k = (0.5, 0, 0) they have no splitting that is linear in k, or one with a coefficient under 0.05 eV Å.", "The remaining notes are on the crystal's structure and ground state.", "Its volume ends 6% smaller than in the measured structure from which it began. The calculation leaves out thermal and zero-point expansion."]}, "run_times": {"this_property": ["r²SCAN single point, 2 runs (78 atoms): 14 s (16 k-points) and 58 s (56 k-points) on 16 vCPUs (Intel Xeon).", "r²SCAN single point with band energies, 2 runs (78 atoms, 16 k-points): 27 s (bands at 36 k-points) and 51 s (bands at 56 k-points) on 16 vCPUs.", "r²SCAN+SOC single point with band energies (78 atoms, 16 k-points, with a search for the band edges over many further k-points): 8.0 min on 16 vCPUs (Intel Xeon).", "Together these used 2.8 vCPU-hours."]}}